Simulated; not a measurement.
{"formula": "VO2F", "space_group": "P2_12_12_1", "property": "electric field gradients and quadrupole couplings", "method": {"name": "r²SCAN", "program": "dft", "known_error": "In our tests on 74 crystals, 83 quadrupole couplings of various elements lay typically 10% from the measured ones, and within 25% four times in five, though small ones can be far off."}, "notes": ["The gradients are for atoms at rest. Vzz is the tensor's principal value of largest size. A coupling is the size of eQVzz/h, for the isotope's tabulated quadrupole moment Q (Stone, IAEA, INDC(NDS)-0833, 2021). A site's number counts its element's sites in the structure's order.", "The remaining notes are on the crystal's structure and ground state.", "In our tests on thirteen oxides of pentavalent V, the gap in r²SCAN was from 13% narrower than the measured one to 30% wider, and more often wider."], "structure": {"cell": {"a": 4.906, "b": 5.057, "c": 8.675}, "sites": [["V", "4a", 0.12, 0.1324, 0.127], ["O", "4a", 0.0948, 0.6506, 0.5168], ["O", "4a", 0.0706, 0.3815, 0.2516], ["F", "4a", 0.1165, 0.1058, 0.6196]], "relaxed_in": "r²SCAN", "starting_structure": "a calculated one from the Materials Project"}, "values": {"sites": {"V": {"Vzz_1e21_V_per_m2": 7.32, "asymmetry": 0.69, "Vzz_axis": "at 86° to its shortest bond (to O)", "isotope": "51V", "quadrupole_coupling_size_MHz": 9.21, "highest_NQR_line_MHz": 1.87}, "O1": {"Vzz_1e21_V_per_m2": -4.06, "asymmetry": 0.43, "isotope": "17O", "quadrupole_coupling_size_MHz": 2.51, "highest_NQR_line_MHz": 0.729}, "O2": {"Vzz_1e21_V_per_m2": -4.67, "asymmetry": 0.71, "isotope": "17O", "quadrupole_coupling_size_MHz": 2.89, "highest_NQR_line_MHz": 0.803}, "F": {"Vzz_1e21_V_per_m2": 8.27, "asymmetry": 0.06}}}, "ground_state": {"method": "r²SCAN", "program": "dft", "energy_above_hull_meV_per_atom": 48, "magnetic_order": "none"}, "notes_on_the_results": {"notes": ["By Löwdin's projections, V's d orbitals hold 3.15 electrons, and dxy + dx²−y² − (dxz + dyz)/2 − dz² is +0.18, with z along the axis of Vzz. These counts move charge from anions to cations, so they compare only between sites with like neighbours, and to about 0.03 electron. A positive imbalance makes Vzz more positive, but uneven p orbitals, which aren't counted, often outweigh it.", "The remaining notes are on the crystal's structure and ground state.", "Another structure of this formula, one from the Materials Project in space group Cc, lies 44 meV per atom below the crystal."]}, "run_times": {"this_property": ["r²SCAN single point with electric field gradients (16 atoms, 180 k-points): 27 s on 4 vCPUs (Intel Xeon).", "r²SCAN single point (16 atoms, 180 k-points): 33 s on 4 vCPUs (Intel Xeon).", "Together these used 4.0 vCPU-minutes."]}}